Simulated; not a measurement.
{"formula": "K2Si4O9", "space_group": "P6_3/m", "property": "relaxed structure and ground state", "method": {"name": "PBE+D3", "program": "dft", "in_general": "The crystal is relaxed with density functional theory in a plane-wave PAW code, using PBE+D3, with spin. That is PBE, a GGA functional, with the D3(BJ) correction for dispersion forces. DFT starts from a learned potential's guess (PET-MAD or PET-OMat) where that lies near the starting structure, and from the starting structure too where the guess goes far. A few collinear magnetic orders are tried wherever a moment survives, and the relaxation keeps the starting symmetry unless such an order lowers it. All this is at 0 K, for perfectly ordered crystals, without zero-point energy, spin–orbit coupling or a Hubbard U."}, "structure": {"cell": {"a": 6.629, "c": 9.586}, "sites": [["K", "4f", "1/3", "2/3", 0.0574], ["Si", "2b", 0, 0, 0], ["Si", "6h", 0.3647, 0.13, 0.25], ["O", "6h", 0.4886, 0.4176, 0.25], ["O", "12i", 0.0189, 0.787, 0.6057]], "relaxed_in": "PBE+D3", "starting_structure": "a measured one from the Crystallography Open Database", "before_relaxation": {"space_group": "P6_3/m", "cell": {"a": 6.612, "c": 9.51}, "sites": [["K", "4f", "1/3", "2/3", 0.0578], ["Si", "2b", 0, 0, 0], ["Si", "6h", 0.3653, 0.1319, 0.25], ["O", "6h", 0.4915, 0.4181, 0.25], ["O", "12i", 0.023, 0.7909, 0.6061]]}}, "values": {"volume_Å3_per_atom": 12.16, "density_g_per_cm3": 3.05, "formation_energy_eV_per_atom": -2.691, "band_gap_eV": 4.81, "least_direct_gap_eV": 5.11, "magnetic_order": "none"}, "measured": ["Measured at an unlisted temperature: a = 6.612 Å and c = 9.510 Å (Swanson and Prewitt, American Mineralogist 68, 581, 1983; COD 9000877). That crystal was made under high pressure. The relaxed volume is 1.3% larger. In the measured cell, the relaxed fractional coordinates put every atom within 0.03 Å of its measured place."], "notes_on_the_results": {"notes": ["Relaxed K₂Si₄O₉: space group P6_3/m, 30 atoms in the primitive cell, 12.16 Å³ per atom, 3.05 g/cm³", "Neighbours: K has 12 O at 2.77 to 3.32 Å. Si1 has 6 O at 1.79 Å [SiO₆ octahedron]. Si2 has 4 O (2 at 1.61, 1 at 1.66 and 1 at 1.67 Å) [SiO₄ tetrahedron, angles 103 to 119°]. O1 has 2 Si at 1.66 and 1.67 Å (134° apart) and 4 K (2 at 2.98 and 2 at 3.32 Å). O2 has 2 Si at 1.61 and 1.79 Å (141° apart) and 2 K at 2.77 and 3.01 Å. The shortest Si–Si distance is 3.06 Å, K–Si 3.44 Å and K–K 3.69 Å.", "Formation energy: −2.691 eV per atom, from bcc K (space group Im-3m), Si (space group Fd-3m) and O₂ molecules.", "Magnetism: no moments survive from a start with parallel spins.", "Band gap (PBE+D3): 4.81 eV, indirect, from M to Γ. The least direct gap is 5.11 eV, at Γ."]}, "run_times": {"this_calculation": ["The learned potential PET-MAD, first guess at the structure, which DFT may not use (30 atoms): 11 s on 4 vCPUs (AMD EPYC).", "PBE+D3 single point, 2 runs (30 atoms): 13 s (144 k-points) and 15 s (48 k-points, spin-polarised) on 4 vCPUs (AMD EPYC).", "PBE+D3 relaxation (30 atoms, 48 k-points, 6 steps): 9 s on 16 vCPUs (Intel Xeon).", "PBE+D3 single point with band energies (30 atoms, 48 k-points, bands at 59 k-points): 9 s on 16 vCPUs (AMD EPYC).", "PBE+D3 single point with band energies (30 atoms, 48 k-points, bands at 24 k-points): 10 s on 4 vCPUs (AMD EPYC).", "s-dftd3, D3 dispersion energies at several volumes (30 atoms): 1 s on 4 vCPUs (Intel Xeon).", "Together these used 8.1 vCPU-minutes."]}}